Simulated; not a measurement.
{"material": "amorphous Hf₀.₇B₀.₃O₁.₈₅ on 4H-SiC", "family": "amorphous insulators on GaN and silicon carbide", "design": {"channel": "4H-SiC", "host": "Hf", "guest": "B", "share": 0.3, "nitrogen": 0}, "what": "one cell of amorphous Hf₀.₇B₀.₃O₁.₈₅", "formula": "Hf28B12O74", "method": "Quenched from the melt with the learned potential PET-MAD, which also gave the vibrations, and relaxed with its cell in r²SCAN (our DFT code). The gap with vibrations is from one snapshot, so its difference from the gap at rest is noisy. A gap is at Γ. It passes over one filled level for every 20 anions, and up to as many empty ones that are spread over fewer than ten atoms. The optical permittivity is from r²SCAN in VASP.", "check_against_measurements": {"summary": "Barriers for holes were compared with 18 photoemission values from three groups, mostly of simple oxides on GaN. A change of insulator within one group's values was 0.63 eV off, against 1.03 eV for predicting no change, but among the metal oxides alone it was hardly better than predicting no change. Barriers for electrons failed the same check (1.6 eV off, no better than no change), and oxynitrides, the interface's own dipole and the other properties are unchecked.", "properties": {"barrier for holes": {"bar": "missed, with an error in a change of 0.63 eV, where 0.5 was allowed and predicting no change gives 1.03", "least_change_taken_as_resolved": "0.65 eV"}}, "failed": {"barrier for electrons": "an error in a change of 1.63 eV, against a bar of 0.50 and 1.60 for predicting no change"}}, "known_limit": "Against 12 measured cases on GaN and SiC, ten of this method's conduction edges were within about 0.8 eV, as often high as low. MgO's was about 3 eV too low, and that of an oxide of Al and Ti 1.5 eV too high. So a change in the barrier for electrons between insulators was no better than predicting none.", "caveats": ["By our own rule, a cell is partly crystallised if its cations' strongest Bragg peak is over half a perfect crystal's. Glassy ones have 0.15 to 0.4 of it, and some lie between.", "The hybrid's gaps of these glasses can miss those of real films by about 2 eV either way. Silica's is 9.9 eV against a measured 8.9 (Afanas'ev and Stesmans, 2000), and MgO's barriers on GaN are 2.3 eV for holes and 0.1 for electrons, against a measured 1.2 and 2.8 (Supardan and colleagues, 2019)."], "quench_ps": 14.1, "partly_crystallised": false, "density_g_cm3": 6.843, "optical_permittivity_zz": 3.506, "gap_ev": {"r2scan": 4.916, "hse06": 6.029, "dielectric_dependent_pbe0": 7.139, "dielectric_dependent_pbe0_with_vibrations": 7.007}, "cations": {"B": {"anions_around": 2.833, "median_bond_angstrom": 1.366}, "Hf": {"anions_around": 6.107, "median_bond_angstrom": 2.091}}, "largest_force_left_ev_angstrom": 0.051, "structure_from_learned_potential": {"lattice_angstrom": [[11.516, 0.0, 0.0], [0.0, 11.516, 0.0], [0.0, 0.0, 11.516]], "sites_fractional": [["O", 0.9941, 0.4591, 0.4666], ["B", 0.8023, 0.6252, 0.3532], ["O", 0.0894, 0.5156, 0.2366], ["O", 0.3939, 0.3102, 0.7093], ["Hf", 0.3508, 0.0172, 0.1888], ["O", 0.8367, 0.5929, 0.6424], ["Hf", 0.0799, 0.5101, 0.8443], ["O", 0.9154, 0.578, 0.8624], ["Hf", 0.4069, 0.3267, 0.3583], ["O", 0.7069, 0.5533, 0.3549], ["O", 0.1466, 0.1935, 0.8736], ["Hf", 0.4432, 0.7565, 0.2819], ["O", 0.4431, 0.5709, 0.6783], ["Hf", 0.0665, 0.1281, 0.2936], ["O", 0.0918, 0.6292, 0.5348], ["O", 0.1465, 0.6306, 0.9485], ["Hf", 0.0314, 0.3024, 0.5776], ["Hf", 0.4442, 0.9724, 0.8813], ["O", 0.5651, 0.0427, 0.7668], ["Hf", 0.6745, 0.7828, 0.5022], ["O", 0.8857, 0.8142, 0.9257], ["O", 0.1025, 0.9117, 0.9885], ["O", 0.8164, 0.0253, 0.8076], ["O", 0.536, 0.6916, 0.4273], ["O", 0.6518, 0.4849, 0.0733], ["Hf", 0.7085, 0.2785, 0.4886], ["O", 0.2736, 0.8417, 0.5801], ["O", 0.9296, 0.04, 0.3433], ["Hf", 0.3197, 0.2706, 0.8772], ["O", 0.5035, 0.6087, 0.9228], ["O", 0.5423, 0.8326, 0.9161], ["Hf", 0.5528, 0.5324, 0.5146], ["O", 0.7572, 0.403, 0.858], ["O", 0.3227, 0.6489, 0.3311], ["O", 0.5827, 0.378, 0.394], ["O", 0.0463, 0.2484, 0.4109], ["O", 0.0223, 0.2687, 0.1935], ["B", 0.3697, 0.8906, 0.6259], ["Hf", 0.4631, 0.1525, 0.663], ["O", 0.6226, 0.8723, 0.3144], ["O", 0.402, 0.4421, 0.5037], ["Hf", 0.0373, 0.6915, 0.2369], ["Hf", 0.6273, 0.7154, 0.012], ["O", 0.4524, 0.3429, 0.9548], ["B", 0.9339, 0.0229, 0.464], ["B", 0.1111, 0.1346, 0.7718], ["Hf", 0.2682, 0.523, 0.2363], ["O", 0.6154, 0.9426, 0.5314], ["O", 0.6956, 0.867, 0.1084], ["O", 0.9014, 0.5887, 0.2983], ["O", 0.9985, 0.3998, 0.9694], ["B", 0.0874, 0.5127, 0.5156], ["O", 0.2891, 0.8774, 0.8818], ["O", 0.9481, 0.1182, 0.0092], ["Hf", 0.9495, 0.9857, 0.9045], ["B", 0.882, 0.7529, 0.0292], ["O", 0.2084, 0.0299, 0.3263], ["O", 0.6688, 0.4211, 0.5944], ["O", 0.0262, 0.7342, 0.7041], ["B", 0.1021, 0.6623, 0.6519], ["B", 0.6652, 0.8736, 0.2127], ["O", 0.1817, 0.5971, 0.7147], ["Hf", 0.4759, 0.4829, 0.0422], ["Hf", 0.8255, 0.4845, 0.9895], ["O", 0.2322, 0.4123, 0.8213], ["O", 0.5352, 0.679, 0.1539], ["O", 0.8455, 0.4187, 0.1549], ["O", 0.4413, 0.4445, 0.2171], ["O", 0.8012, 0.6622, 0.0435], ["O", 0.6948, 0.6864, 0.8383], ["O", 0.4392, 0.8403, 0.7087], ["O", 0.2391, 0.3023, 0.0535], ["Hf", 0.6857, 0.4119, 0.2382], ["B", 0.2603, 0.2211, 0.1381], ["O", 0.9957, 0.4116, 0.7163], ["O", 0.0617, 0.0295, 0.7828], ["O", 0.7711, 0.8415, 0.6512], ["O", 0.305, 0.5486, 0.0577], ["O", 0.3579, 0.1139, 0.8019], ["Hf", 0.9633, 0.4021, 0.2962], ["O", 0.6187, 0.2519, 0.1971], ["B", 0.2131, 0.6277, 0.0421], ["B", 0.1949, 0.8929, 0.9347], ["O", 0.1015, 0.793, 0.3527], ["Hf", 0.5308, 0.698, 0.7682], ["O", 0.392, 0.9148, 0.3671], ["Hf", 0.7261, 0.0172, 0.6658], ["O", 0.6509, 0.1416, 0.371], ["O", 0.4343, 0.186, 0.4711], ["O", 0.5156, 0.0721, 0.2459], ["O", 0.3444, 0.2152, 0.2196], ["Hf", 0.0586, 0.2459, 0.0224], ["O", 0.8549, 0.2931, 0.5923], ["O", 0.0418, 0.9857, 0.5043], ["Hf", 0.508, 0.0286, 0.4276], ["O", 0.2514, 0.3877, 0.3387], ["O", 0.167, 0.4316, 0.5585], ["O", 0.8442, 0.051, 0.5352], ["O", 0.6329, 0.1688, 0.6055], ["Hf", 0.8174, 0.4366, 0.7015], ["O", 0.8076, 0.334, 0.3524], ["O", 0.183, 0.1257, 0.1333], ["B", 0.6016, 0.1578, 0.2623], ["O", 0.6233, 0.6661, 0.6198], ["O", 0.8032, 0.7333, 0.401], ["Hf", 0.8534, 0.7186, 0.7531], ["O", 0.3694, 0.8552, 0.1555], ["O", 0.1234, 0.1904, 0.6683], ["O", 0.9489, 0.7797, 0.121], ["Hf", 0.3111, 0.4623, 0.663], ["O", 0.1865, 0.6854, 0.142], ["O", 0.4037, 0.0538, 0.0259], ["Hf", 0.1813, 0.9049, 0.4462], ["O", 0.3982, 0.0037, 0.5859]]}, "structure_after_r2scan": {"lattice_angstrom": [[11.434, 0.071, 0.187], [0.071, 11.592, -0.019], [0.187, -0.019, 11.559]], "sites_fractional": [["O", 0.9929, 0.4575, 0.4692], ["B", 0.8002, 0.623, 0.3541], ["O", 0.0944, 0.5173, 0.24], ["O", 0.3952, 0.3101, 0.7059], ["Hf", 0.3557, 0.0247, 0.1799], ["O", 0.8381, 0.5919, 0.6516], ["Hf", 0.0789, 0.5117, 0.8432], ["O", 0.9189, 0.5878, 0.8719], ["Hf", 0.4091, 0.3244, 0.357], ["O", 0.7055, 0.5501, 0.3581], ["O", 0.1462, 0.1949, 0.8747], ["Hf", 0.4462, 0.7552, 0.2866], ["O", 0.4413, 0.5685, 0.6822], ["Hf", 0.0732, 0.1277, 0.2965], ["O", 0.0897, 0.627, 0.5334], ["O", 0.1553, 0.6224, 0.9485], ["Hf", 0.0338, 0.3009, 0.5792], ["Hf", 0.4409, 0.9729, 0.8746], ["O", 0.5636, 0.0389, 0.7616], ["Hf", 0.6725, 0.7821, 0.5082], ["O", 0.8792, 0.8172, 0.9311], ["O", 0.0914, 0.9123, 0.9904], ["O", 0.813, 0.0252, 0.8058], ["O", 0.5362, 0.6934, 0.4313], ["O", 0.6552, 0.4756, 0.0747], ["Hf", 0.7103, 0.2765, 0.488], ["O", 0.2675, 0.8435, 0.5839], ["O", 0.929, 0.0452, 0.3387], ["Hf", 0.3192, 0.273, 0.8743], ["O", 0.5051, 0.6064, 0.9263], ["O", 0.533, 0.8308, 0.9119], ["Hf", 0.5554, 0.5319, 0.5124], ["O", 0.7613, 0.4072, 0.8599], ["O", 0.323, 0.6498, 0.3325], ["O", 0.5845, 0.3743, 0.3952], ["O", 0.0537, 0.249, 0.4125], ["O", 0.0259, 0.2676, 0.1961], ["B", 0.365, 0.889, 0.6272], ["Hf", 0.462, 0.1522, 0.6591], ["O", 0.6165, 0.8759, 0.3109], ["O", 0.4042, 0.4437, 0.5018], ["Hf", 0.0396, 0.6925, 0.2392], ["Hf", 0.6215, 0.7206, 0.0101], ["O", 0.4537, 0.3417, 0.9494], ["B", 0.9395, 0.0264, 0.4578], ["B", 0.1111, 0.1364, 0.7747], ["Hf", 0.2733, 0.523, 0.2392], ["O", 0.6167, 0.9438, 0.5287], ["O", 0.6856, 0.8746, 0.1021], ["O", 0.9029, 0.5872, 0.3014], ["O", 0.9981, 0.4009, 0.9682], ["B", 0.0857, 0.5106, 0.5167], ["O", 0.2842, 0.8811, 0.885], ["O", 0.941, 0.1237, 0.0074], ["Hf", 0.9414, 0.9894, 0.9066], ["B", 0.8774, 0.7514, 0.0313], ["O", 0.2194, 0.0304, 0.3178], ["O", 0.6692, 0.4206, 0.5924], ["O", 0.0253, 0.7367, 0.7016], ["B", 0.1016, 0.6624, 0.6488], ["B", 0.6562, 0.8798, 0.2073], ["O", 0.1803, 0.5972, 0.7111], ["Hf", 0.4809, 0.4767, 0.0403], ["Hf", 0.8271, 0.4869, 0.9916], ["O", 0.2301, 0.4112, 0.8183], ["O", 0.5356, 0.6745, 0.1555], ["O", 0.851, 0.4227, 0.157], ["O", 0.4468, 0.4413, 0.2176], ["O", 0.7929, 0.6646, 0.0458], ["O", 0.6915, 0.6872, 0.839], ["O", 0.4355, 0.8371, 0.7068], ["O", 0.2361, 0.3037, 0.0504], ["Hf", 0.6881, 0.4087, 0.2389], ["B", 0.2584, 0.2234, 0.1334], ["O", 0.9922, 0.4116, 0.7179], ["O", 0.0599, 0.0328, 0.7877], ["O", 0.7662, 0.8394, 0.6539], ["O", 0.3094, 0.5422, 0.0605], ["O", 0.3558, 0.1158, 0.7995], ["Hf", 0.9671, 0.4029, 0.2978], ["O", 0.6224, 0.2498, 0.1995], ["B", 0.2179, 0.6219, 0.0427], ["B", 0.1866, 0.8946, 0.9367], ["O", 0.1048, 0.7979, 0.3495], ["Hf", 0.5268, 0.6946, 0.7697], ["O", 0.3881, 0.9047, 0.3821], ["Hf", 0.7267, 0.015, 0.664], ["O", 0.6499, 0.1391, 0.3724], ["O", 0.4315, 0.1834, 0.4717], ["O", 0.5138, 0.0747, 0.2478], ["O", 0.341, 0.2199, 0.2148], ["Hf", 0.0539, 0.247, 0.0232], ["O", 0.856, 0.2905, 0.5909], ["O", 0.0542, 0.0003, 0.4883], ["Hf", 0.5043, 0.023, 0.4281], ["O", 0.2551, 0.3909, 0.3433], ["O", 0.1658, 0.4311, 0.5601], ["O", 0.8502, 0.0463, 0.5357], ["O", 0.6344, 0.1685, 0.6055], ["Hf", 0.8141, 0.4341, 0.6998], ["O", 0.8107, 0.3319, 0.3515], ["O", 0.1851, 0.1258, 0.1281], ["B", 0.6025, 0.1575, 0.266], ["O", 0.6236, 0.6618, 0.6213], ["O", 0.7977, 0.7315, 0.3998], ["Hf", 0.8531, 0.7197, 0.757], ["O", 0.3828, 0.8621, 0.163], ["O", 0.1243, 0.1908, 0.671], ["O", 0.9477, 0.7695, 0.1209], ["Hf", 0.3115, 0.4618, 0.6599], ["O", 0.1899, 0.6847, 0.1404], ["O", 0.407, 0.0587, 0.0186], ["Hf", 0.1941, 0.9044, 0.4386], ["O", 0.3962, 0.0017, 0.5881]]}, "run_times": ["r²SCAN and HSE06 on the channel's crystal in our DFT code (8 atoms): 8 s on 16 vCPUs (Intel Xeon).", "melt, quench and vibrations of the glass with PET-MAD, 6 runs (114 atoms): 2,538 to 2,713 s each on 4 vCPUs (AMD EPYC).", "r²SCAN relaxation of the glass in our DFT code, 6 runs (114 atoms): 170 to 969 s each on 16 vCPUs (AMD EPYC, Intel Xeon).", "levels of the glass in our DFT code, once with HSE06 and twice with dielectric-dependent PBE0, 6 runs (114 atoms): 505 to 909 s each on 16 vCPUs (AMD EPYC, Intel Xeon).", "melt and quench of the insulator on the channel with PET-MAD, 10 runs (277 atoms): 1,124 to 2,209 s each on 16 vCPUs (AMD EPYC, Intel Xeon).", "r²SCAN relaxation of the stack in our DFT code, 10 runs (373 atoms): 252 to 742 s each on 16 vCPUs (Intel Xeon)."]}